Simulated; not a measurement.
{"formula": "Al2SiO5", "space_group": "P-1", "property": "point defect", "of": {"defect": "interstitial H"}, "method": {"name": "HSE06 supercell at one k-point, with the atoms relaxed from where r²SCAN left them after a search in PBEsol, and corrected for its size, with r²SCAN's changes of energy in a larger supercell of 224 atoms", "program": "VASP 6.6.1, with our DFT code for the band gap and the permittivities, and pydefect 0.10.1 for the correction", "known_error": "Hydrogen's levels were 0.09 eV from measured ones on average in eight semiconductors, though in wide gaps it came out deep where a shallow state is also seen; those tests had no larger supercell and no relaxation in the hybrid."}, "notes": ["Charges from +1 to −1 were calculated, in a supercell of 96 atoms whose images lie 9.6 Å apart. There, at one mean-value k-point, away from Γ, VASP relaxed 40 defect structures with PBEsol, and then, with r²SCAN, the best at each charge that the defect held. A relaxation stops, often at its first step in the second functional, once it is predicted to gain under 4 meV more in the first or 8 meV in the second, and that gain is counted. One that runs out of steps may have up to 50 meV left. The size correction (after Kumagai and Oba) uses a static permittivity of 7.7 to 8.3 by axis.", "Only its likeliest places were calculated, so a lower one may have been missed. Only the nearest neighbours are listed, so longer bonds may be left out.", "The remaining notes are on the crystal's structure and ground state.", "The gap in r²SCAN is typically 20 to 30% too narrow, by our tests."], "caution": "Some of these results are doubtful; see the notes after them.", "values": {"host_band_gap_eV": 7.72, "stable_charges": [1, -1], "transition_levels": [{"charges": "+1/-1", "above_valence_band_eV": 4.9, "below_conduction_band_eV": 2.82}]}, "structure": {"cell": {"a": 5.572, "b": 7.126, "c": 7.851, "alpha": 74, "beta": 89.98, "gamma": 78.88}, "sites": [["Al", "2i", 0.042, 0.3246, 0.296], ["Al", "2i", 0.1405, 0.9004, 0.3864], ["Al", "2i", 0.3357, 0.1115, 0.083], ["Al", "2i", 0.4504, 0.7028, 0.6988], ["Si", "2i", 0.2065, 0.7037, 0.065], ["Si", "2i", 0.3106, 0.2912, 0.6684], ["O", "2i", 0.0344, 0.2911, 0.0533], ["O", "2i", 0.0711, 0.2823, 0.5547], ["O", "2i", 0.1392, 0.8785, 0.6307], ["O", "2i", 0.1669, 0.8914, 0.1524], ["O", "2i", 0.2558, 0.4983, 0.2309], ["O", "2i", 0.2555, 0.501, 0.7249], ["O", "2i", 0.3192, 0.1223, 0.3151], ["O", "2i", 0.3711, 0.1094, 0.8532], ["O", "2i", 0.4352, 0.7167, 0.9354], ["O", "2i", 0.4549, 0.7249, 0.4546]], "relaxed_in": "r²SCAN", "starting_structure": "a measured one from the Crystallography Open Database"}, "ground_state": {"method": "r²SCAN", "program": "our DFT code", "energy_above_hull_meV_per_atom": 0, "magnetic_order": "none"}, "notes_on_the_results": {"notes": ["VASP then relaxed the perfect cell and three of the defect's structures in HSE06, on the same lattice. The perfect cell's atoms moved by up to 0.01 Å, which gained 0.01 eV, and the defect's structures were given the same moves beforehand. The valence-band top is the perfect cell's highest level, moved by r²SCAN's step from its k-point to the true top. The gap of 7.72 eV is HSE06's by our DFT code on r²SCAN's structure, plus the 0.02 eV by which relaxing widened it at the cell's k-point.", "With r²SCAN, VASP also relaxed the states that are stable or nearly so in a larger supercell, of 224 atoms whose images lie 13.2 Å apart, and corrected them likewise. That changed their energies by −0.03 eV at +1, 0.00 eV at 0 and −0.04 eV at −1. HSE06 wasn't run in that cell, and its energies at those charges are given the same changes.", "As the Fermi level rises through the gap, the defect's charge goes from +1 to −1. (+1/−1) lies 4.90 eV above the valence-band top and 2.82 eV below the conduction-band bottom. It takes more than one electron at once (negative U), and there the charge 0 lies 1.54 eV higher.", "Counting from the valence-band top, the study from r²SCAN's energies, in HSE06's gap of 7.70 eV on r²SCAN's structure, has (+1/−1) at 4.89 eV.", "At a charge of +1, it has 1 O at 0.99 Å. At a charge of −1, it has 2 Si at 1.59 Å.", "The defect's own relaxation in HSE06 gained 0.01 eV at +1, 0.01 eV at 0 and 0.01 eV at −1.", "From H₂ gas at 1000 K and 1 bar, whatever else that would form, H⁺ costs −2.09 eV with the Fermi level at the valence-band top.", "HSE06 often makes so wide a gap too narrow, by a few tenths of an eV or, in the widest, by over 2 eV, so levels may lie further from one edge or both than is given, and one just inside the true gap may be missed."]}, "run_times": {"this_property": ["Our DFT code, r²SCAN single point (32 atoms, 36 k-points): 6 s on 16 vCPUs (AMD EPYC).", "Our DFT code, HSE06 single point with band energies (32 atoms, 24 k-points, bands at 5 k-points): 2.2 min on 16 vCPUs (AMD EPYC).", "Our DFT code, r²SCAN single point with band energies (32 atoms, 72 k-points, bands at 4 k-points): 13 s on 16 vCPUs (AMD EPYC).", "Our DFT code, r²SCAN DFPT Γ-point phonons, permittivity and Born charges with their ground state (32 atoms, 36 k-points, further k-points of its own for the field's response): 88 s on 16 vCPUs (AMD EPYC).", "pydefect, finite-size charge corrections, 43 runs: 2 to 4 s each on 4 vCPUs, summing to 1.8 min.", "Its runs, timed or not, include those on the perfect crystal, and the semilocal search for the defect's structures."]}}